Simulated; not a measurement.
{"series": "On β-ZrF₄(100) with one added ZrF₄ unit, MCl₄ hands one Cl to one Zr atom, and leaves with one of the surface's halogen atoms", "what_changes": "the central atom M", "about": "These values are gathered from the members' own records, and the series may have further members that aren't given here. A pair of members is compared in the methods that have both. The methods disagree on it if two put it in opposite orders, each by more than any stated margin, and it's otherwise too close to tell if one is within that margin. Signs are counted likewise. A percentage is null where the mean size is within the margin. Agreement between methods doesn't show that they're right.", "quantities": [{"quantity": "the largest rise on the whole way from the reactants to the products, any desorption included, in eV", "methods_and_checks": ["A model of a step in thermal atomic layer etching. Materials and reagents are varied systematically, so this pair needn't be a known or workable etch. A star marks what is bound to the surface. Each gas is the one written molecule, though some would condense or form dimers, as those of Al and Ga do strongly. Plane-wave PAW DFT on slabs in the DFT code, with no zero-point terms. A learned potential proposed the structures, r²SCAN+rVV10 converged them, and any other method is a single point on those. This sort missed our check against the temperatures at which chlorosilanes begin to exchange Cl for F on fluoride powders, which tests only an order. Over 14 cases, the path's highest point over the free reagent in r²SCAN+rVV10 put 16 of 22 like pairs (73%) in the measured order, where the mark was 75% and chance gives 50%. No other reagent or sort of surface was tested. Si(CH₃)₄, which doesn't react, lay above SiCl₄ on 5 of the 5 fluorides that have both values, where the mark was 5 of 6. No single step's measured barrier was found. RPBE has no dispersion term, so can put a state that dispersion binds, as it does a large adsorbed molecule, far too high. The methods' agreement is therefore also counted without it. A search with twice the effort and another seed led DFT to a highest saddle or a product over 0.1 eV lower in 8 of 28 repeated cases (by up to 1.19 eV), and to another sort of outcome in 3. On bare oxides alone, it found a lower one in 4 of 7. "], "members": [{"member": "C", "note": "F* + CCl₄ → Cl* + CFCl₃. C goes to a terminal F of the same Zr atom. On its way CCl₃ is held as a cation, with a Bader charge of +0.9. In r²SCAN+rVV10 this path's own products lie 0.1 eV above the saddle. Its rise runs up to a product that has a lower form."}, {"member": "Si", "note": "F* + SiCl₄ → Cl* + SiFCl₃. Si goes to a terminal F of the same Zr atom. Its starting surface lies 0.1 eV above its lowest form. Its own record lists a doubt. It counts from the gas bound at another site.", "r²SCAN+rVV10": 0.76, "HSE06-D3(BJ)": 0.76, "rev-vdW-DF2": 0.7, "RPBE": 1.04, "ωB97M-V": 0.84}, {"member": "Sn", "note": "F* + SnCl₄ → Cl* + SnFCl₃. Sn goes to a terminal F of the same Zr atom. The Sn–F bond is already made at the path's start, and its forming may have a barrier. In r²SCAN+rVV10 this path's own products lie 1.2 eV above the saddle. Its starting surface lies 0.1 eV above its lowest form. Its own record lists a doubt.", "r²SCAN+rVV10": 1.54, "HSE06-D3(BJ)": 1.28, "rev-vdW-DF2": 0.96, "RPBE": 1.31, "ωB97M-V": 1.48}, {"member": "Ti", "note": "F* + TiCl₄ → Cl* + TiFCl₃. Ti goes to a terminal F of the same Zr atom. The Ti–F bond is already made at the path's start, and its forming may have a barrier. In r²SCAN+rVV10 this path's own products lie 1.0 eV above the saddle. Its starting surface lies 0.1 eV above its lowest form. Its own record lists a doubt.", "r²SCAN+rVV10": 1.23, "HSE06-D3(BJ)": 1.06, "rev-vdW-DF2": 0.73, "RPBE": 1.07, "ωB97M-V": 1.21}], "agreement": {"margin": 0.03, "all methods but RPBE": {"on_each_member's_sign": {"agree": 3, "disagree": 0}, "on_each_pair's_order": {"agree": 2, "disagree": 0, "too_close_to_tell": 1}}, "all methods": {"on_each_member's_sign": {"agree": 3, "disagree": 0}, "on_each_pair's_order": {"agree": 2, "disagree": 0, "too_close_to_tell": 1}}, "HSE06-D3(BJ) against r²SCAN+rVV10": {"on_each_member's_sign": {"agree": 3, "disagree": 0}, "on_each_pair's_order": {"agree": 3, "disagree": 0}, "mean_difference": -0.143, "mean_absolute_difference_as_percent_of_the_mean_size": 12.2, "mean_absolute_difference_in_changes_between_members_as_percent_of_their_mean_size": 33.3}, "rev-vdW-DF2 against r²SCAN+rVV10": {"on_each_member's_sign": {"agree": 3, "disagree": 0}, "on_each_pair's_order": {"agree": 2, "disagree": 0, "too_close_to_tell": 1}, "mean_difference": -0.38, "mean_absolute_difference_as_percent_of_the_mean_size": 32.3, "mean_absolute_difference_in_changes_between_members_as_percent_of_their_mean_size": 66.7}, "ωB97M-V against r²SCAN+rVV10": {"on_each_member's_sign": {"agree": 3, "disagree": 0}, "on_each_pair's_order": {"agree": 3, "disagree": 0}, "mean_difference": 0.0, "mean_absolute_difference_as_percent_of_the_mean_size": 4.5, "mean_absolute_difference_in_changes_between_members_as_percent_of_their_mean_size": 17.9}, "RPBE against r²SCAN+rVV10": {"on_each_member's_sign": {"agree": 3, "disagree": 0}, "on_each_pair's_order": {"agree": 2, "disagree": 0, "too_close_to_tell": 1}, "mean_difference": -0.0367, "mean_absolute_difference_as_percent_of_the_mean_size": 19.0, "mean_absolute_difference_in_changes_between_members_as_percent_of_their_mean_size": 65.4}}}, {"quantity": "the adsorption energy, in eV", "methods_and_checks": ["A model of a step in thermal atomic layer etching. Materials and reagents are varied systematically, so this pair needn't be a known or workable etch. A star marks what is bound to the surface. Each gas is the one written molecule, though some would condense or form dimers, as those of Al and Ga do strongly. Plane-wave PAW DFT on slabs in the DFT code, with no zero-point terms. A learned potential proposed the structures, r²SCAN+rVV10 converged them, and any other method is a single point on those. This sort missed our check against the temperatures at which chlorosilanes begin to exchange Cl for F on fluoride powders, which tests only an order. Over 14 cases, the path's highest point over the free reagent in r²SCAN+rVV10 put 16 of 22 like pairs (73%) in the measured order, where the mark was 75% and chance gives 50%. No other reagent or sort of surface was tested. Si(CH₃)₄, which doesn't react, lay above SiCl₄ on 5 of the 5 fluorides that have both values, where the mark was 5 of 6. No single step's measured barrier was found. RPBE has no dispersion term, so can put a state that dispersion binds, as it does a large adsorbed molecule, far too high. The methods' agreement is therefore also counted without it. A search with twice the effort and another seed led DFT to a highest saddle or a product over 0.1 eV lower in 8 of 28 repeated cases (by up to 1.19 eV), and to another sort of outcome in 3. On bare oxides alone, it found a lower one in 4 of 7. "], "members": [{"member": "C", "note": "F* + CCl₄ → Cl* + CFCl₃. Its starting surface lies 0.1 eV above its lowest form. Its own record lists a doubt.", "r²SCAN+rVV10": -0.62, "HSE06-D3(BJ)": -0.51, "rev-vdW-DF2": -0.37, "RPBE": 0.74, "ωB97M-V": -0.58}, {"member": "Si", "note": "F* + SiCl₄ → Cl* + SiFCl₃. Its starting surface lies 0.1 eV above its lowest form. Its own record lists a doubt.", "r²SCAN+rVV10": -0.6, "HSE06-D3(BJ)": -0.56, "rev-vdW-DF2": -0.38, "RPBE": 0.72, "ωB97M-V": -0.62}, {"member": "Sn", "note": "F* + SnCl₄ → Cl* + SnFCl₃. The gas is bound as an adduct, by its Sn to the surface's F. Its starting surface lies 0.1 eV above its lowest form. Its own record lists a doubt.", "r²SCAN+rVV10": -0.94, "HSE06-D3(BJ)": -0.65, "rev-vdW-DF2": -0.34, "RPBE": 1.31, "ωB97M-V": -0.83}, {"member": "Ti", "note": "F* + TiCl₄ → Cl* + TiFCl₃. The gas is bound as an adduct, by its Ti to the surface's F. Its starting surface lies 0.1 eV above its lowest form. Its own record lists a doubt.", "r²SCAN+rVV10": -1.16, "HSE06-D3(BJ)": -1.0, "rev-vdW-DF2": -0.62, "RPBE": 1.02, "ωB97M-V": -1.15}], "agreement": {"margin": 0.03, "all methods but RPBE": {"on_each_member's_sign": {"agree": 4, "disagree": 0}, "on_each_pair's_order": {"agree": 3, "disagree": 1, "too_close_to_tell": 2}}, "all methods": {"on_each_member's_sign": {"agree": 0, "disagree": 4}, "on_each_pair's_order": {"agree": 1, "disagree": 4, "too_close_to_tell": 1}}, "HSE06-D3(BJ) against r²SCAN+rVV10": {"on_each_member's_sign": {"agree": 4, "disagree": 0}, "on_each_pair's_order": {"agree": 5, "disagree": 0, "too_close_to_tell": 1}, "mean_difference": 0.15, "mean_absolute_difference_as_percent_of_the_mean_size": 18.1, "mean_absolute_difference_in_changes_between_members_as_percent_of_their_mean_size": 40.0}, "rev-vdW-DF2 against r²SCAN+rVV10": {"on_each_member's_sign": {"agree": 4, "disagree": 0}, "on_each_pair's_order": {"agree": 3, "disagree": 1, "too_close_to_tell": 2}, "mean_difference": 0.402, "mean_absolute_difference_as_percent_of_the_mean_size": 48.5, "mean_absolute_difference_in_changes_between_members_as_percent_of_their_mean_size": 71.5}, "ωB97M-V against r²SCAN+rVV10": {"on_each_member's_sign": {"agree": 4, "disagree": 0}, "on_each_pair's_order": {"agree": 5, "disagree": 0, "too_close_to_tell": 1}, "mean_difference": 0.035, "mean_absolute_difference_as_percent_of_the_mean_size": 5.4, "mean_absolute_difference_in_changes_between_members_as_percent_of_their_mean_size": 21.0}, "RPBE against r²SCAN+rVV10": {"on_each_member's_sign": {"agree": 0, "disagree": 4}, "on_each_pair's_order": {"agree": 1, "disagree": 4, "too_close_to_tell": 1}, "mean_difference": 1.78, "mean_absolute_difference_as_percent_of_the_mean_size": 214.2, "mean_absolute_difference_in_changes_between_members_as_percent_of_their_mean_size": 180.5}}}, {"quantity": "the reaction energy, in eV", "methods_and_checks": ["A model of a step in thermal atomic layer etching. Materials and reagents are varied systematically, so this pair needn't be a known or workable etch. A star marks what is bound to the surface. Each gas is the one written molecule, though some would condense or form dimers, as those of Al and Ga do strongly. Plane-wave PAW DFT on slabs in the DFT code, with no zero-point terms. A learned potential proposed the structures, r²SCAN+rVV10 converged them, and any other method is a single point on those. This sort missed our check against the temperatures at which chlorosilanes begin to exchange Cl for F on fluoride powders, which tests only an order. Over 14 cases, the path's highest point over the free reagent in r²SCAN+rVV10 put 16 of 22 like pairs (73%) in the measured order, where the mark was 75% and chance gives 50%. No other reagent or sort of surface was tested. Si(CH₃)₄, which doesn't react, lay above SiCl₄ on 5 of the 5 fluorides that have both values, where the mark was 5 of 6. No single step's measured barrier was found. RPBE has no dispersion term, so can put a state that dispersion binds, as it does a large adsorbed molecule, far too high. The methods' agreement is therefore also counted without it. A search with twice the effort and another seed led DFT to a highest saddle or a product over 0.1 eV lower in 8 of 28 repeated cases (by up to 1.19 eV), and to another sort of outcome in 3. On bare oxides alone, it found a lower one in 4 of 7. "], "members": [{"member": "C", "note": "F* + CCl₄ → Cl* + CFCl₃. The surfaces before and after are each in the lowest form that was found with the ligand on that atom, and not the path's own. Any moves count from a rebuilt surface, 0.06 eV below the prepared one in r²SCAN+rVV10, in which the Zr atom has 6 F as neighbours. r²SCAN+rVV10 chose those forms, and in rev-vdW-DF2, RPBE and HSE06-D3(BJ) the path's own starting surface is lower, and in RPBE the path's own product is lower. Its own record lists a doubt.", "r²SCAN+rVV10": -0.01, "rev-vdW-DF2": 0.11, "RPBE": 0.11, "HSE06-D3(BJ)": 0.0, "ωB97M-V": 0.06}, {"member": "Si", "note": "F* + SiCl₄ → Cl* + SiFCl₃. The surfaces before and after are each in the lowest form that was found with the ligand on that atom, and not the path's own. Any moves count from a rebuilt surface, 0.06 eV below the prepared one in r²SCAN+rVV10, in which the Zr atom has 6 F as neighbours. r²SCAN+rVV10 chose those forms, and in rev-vdW-DF2, RPBE and HSE06-D3(BJ) the path's own starting surface is lower, and in rev-vdW-DF2, RPBE and HSE06-D3(BJ) the path's own product is lower. Its own record lists a doubt.", "r²SCAN+rVV10": -0.29, "rev-vdW-DF2": -0.2, "RPBE": -0.14, "HSE06-D3(BJ)": -0.25, "ωB97M-V": -0.24}, {"member": "Sn", "note": "F* + SnCl₄ → Cl* + SnFCl₃. The surfaces before and after are each in the lowest form that was found with the ligand on that atom, and not the path's own. Any moves count from a rebuilt surface, 0.06 eV below the prepared one in r²SCAN+rVV10, in which the Zr atom has 6 F as neighbours. r²SCAN+rVV10 chose those forms, and in rev-vdW-DF2, RPBE and HSE06-D3(BJ) the path's own starting surface is lower, and in rev-vdW-DF2, RPBE and HSE06-D3(BJ) the path's own product is lower. Its own record lists a doubt.", "r²SCAN+rVV10": 0.58, "rev-vdW-DF2": 0.61, "RPBE": 0.62, "HSE06-D3(BJ)": 0.61, "ωB97M-V": 0.64}, {"member": "Ti", "note": "F* + TiCl₄ → Cl* + TiFCl₃. The surfaces before and after are each in the lowest form that was found with the ligand on that atom, and not the path's own. Any moves count from a rebuilt surface, 0.06 eV below the prepared one in r²SCAN+rVV10, in which the Zr atom has 6 F as neighbours. r²SCAN+rVV10 chose those forms, and in rev-vdW-DF2, RPBE and HSE06-D3(BJ) the path's own starting surface is lower, and in rev-vdW-DF2, RPBE and HSE06-D3(BJ) the path's own product is lower. Its own record lists a doubt.", "r²SCAN+rVV10": 0.04, "rev-vdW-DF2": 0.07, "RPBE": 0.08, "HSE06-D3(BJ)": 0.04, "ωB97M-V": 0.04}], "agreement": {"margin": 0.03, "all methods but RPBE": {"on_each_member's_sign": {"agree": 3, "disagree": 0, "too_close_to_tell": 1}, "on_each_pair's_order": {"agree": 5, "disagree": 1}}, "all methods": {"on_each_member's_sign": {"agree": 3, "disagree": 0, "too_close_to_tell": 1}, "on_each_pair's_order": {"agree": 5, "disagree": 1}}, "rev-vdW-DF2 against r²SCAN+rVV10": {"on_each_member's_sign": {"agree": 3, "disagree": 0, "too_close_to_tell": 1}, "on_each_pair's_order": {"agree": 5, "disagree": 1}, "mean_difference": 0.0675, "mean_absolute_difference_as_percent_of_the_mean_size": 29.3, "mean_absolute_difference_in_changes_between_members_as_percent_of_their_mean_size": 12.4}, "HSE06-D3(BJ) against r²SCAN+rVV10": {"on_each_member's_sign": {"agree": 3, "disagree": 0, "too_close_to_tell": 1}, "on_each_pair's_order": {"agree": 6, "disagree": 0}, "mean_difference": 0.02, "mean_absolute_difference_as_percent_of_the_mean_size": 8.7, "mean_absolute_difference_in_changes_between_members_as_percent_of_their_mean_size": 5.3}, "ωB97M-V against r²SCAN+rVV10": {"on_each_member's_sign": {"agree": 3, "disagree": 0, "too_close_to_tell": 1}, "on_each_pair's_order": {"agree": 5, "disagree": 0, "too_close_to_tell": 1}, "mean_difference": 0.045, "mean_absolute_difference_as_percent_of_the_mean_size": 19.6, "mean_absolute_difference_in_changes_between_members_as_percent_of_their_mean_size": 8.3}, "RPBE against r²SCAN+rVV10": {"on_each_member's_sign": {"agree": 3, "disagree": 0, "too_close_to_tell": 1}, "on_each_pair's_order": {"agree": 5, "disagree": 0, "too_close_to_tell": 1}, "mean_difference": 0.0875, "mean_absolute_difference_as_percent_of_the_mean_size": 38.0, "mean_absolute_difference_in_changes_between_members_as_percent_of_their_mean_size": 15.4}}}]}